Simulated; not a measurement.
{"material": "amorphous Bi₆₈Ga₂₂Pb₁₀ oxide", "nominal_atomic_percent": {"Bi": 27.76, "Ga": 8.98, "O": 59.18, "Pb": 4.08}, "how_its_cells_were_made": "The learned potential PET-MAD-S 1.6 cooled 6 melts of about 100 atoms (starting temperature 3700 to 4100 K) at 82 to 90 K/ps, with its pressure corrected to DFT's, to 45% of their starting temperature, and then to 300 K in a few ps. VASP, in r²SCAN+rVV10 without spin, then relaxed each glass's atoms and volume at 0 K. Springs kept the hot anions from pairing. So fast a quench leaves more disorder than a real glass has, and the composition may really crystallise or unmix.", "cell": "Number 5 of 6. One cell's values scatter about the glass's.", "atoms_in_the_cell": {"Bi": 27, "Ga": 9, "O": 58, "Pb": 4}, "structure": {"method": "A learned potential's quench, last relaxed in r²SCAN+rVV10 by our DFT code.", "cubic_cell_side_angstrom": 12.091, "positions_angstrom": {"Bi": [[4.99, 12.01, 9.85], [7.68, 11.39, 6.46], [11.22, 2.7, 9.57], [11.55, 9.03, 7.78], [2.42, 11.1, 7.1], [8.47, 1.27, 3.43], [2.42, 5.74, 11.08], [11.68, 10.99, 4.81], [3.1, 3.02, 8.23], [4.36, 2.79, 11.73], [3.16, 5.71, 2.35], [5.17, 7.35, 5.17], [0.91, 2.64, 0.86], [8.25, 4.82, 5.41], [1.52, 9.1, 0.31], [2.39, 1.65, 4.79], [6.49, 4.02, 2.44], [2.09, 8.55, 4.01], [5.8, 7.66, 0.94], [8.41, 11.01, 9.68], [10.15, 2.24, 6.23], [1.48, 5.26, 6.21], [8.14, 8.04, 6.87], [7.26, 2.24, 8.61], [10.68, 5.46, 11.74], [9.48, 9.19, 0.67], [3.31, 11.82, 1.41]], "Ga": [[8.07, 7.73, 10.37], [4.69, 4.08, 5.44], [11.91, 6.8, 2.36], [10.19, 4.14, 3.08], [8.87, 5.09, 8.85], [7.13, 5.01, 11.52], [5.0, 0.81, 5.73], [1.69, 0.44, 10.51], [11.22, 10.98, 10.66]], "O": [[0.93, 7.15, 0.95], [9.2, 2.3, 9.81], [4.82, 2.01, 9.67], [0.56, 7.04, 4.0], [4.89, 3.87, 7.29], [10.49, 4.07, 4.92], [6.58, 5.72, 1.21], [10.55, 4.89, 9.56], [11.37, 5.04, 2.03], [2.02, 4.42, 0.58], [7.7, 8.35, 1.82], [3.34, 1.23, 6.73], [3.74, 11.93, 4.6], [9.94, 0.56, 4.75], [8.87, 4.54, 12.0], [2.6, 1.56, 1.92], [3.74, 6.58, 0.38], [8.21, 2.62, 5.07], [8.68, 0.99, 7.38], [6.61, 6.78, 10.98], [0.88, 0.17, 5.93], [6.75, 6.48, 6.86], [10.44, 9.89, 9.34], [7.22, 4.6, 9.59], [8.56, 5.08, 3.14], [2.82, 0.04, 9.15], [1.62, 3.19, 6.35], [5.96, 0.31, 7.32], [4.42, 4.1, 2.16], [6.85, 8.64, 4.94], [1.59, 9.83, 2.31], [4.78, 7.21, 2.93], [1.0, 10.19, 8.42], [1.08, 9.54, 5.55], [1.88, 2.18, 11.11], [7.18, 9.5, 7.92], [4.6, 2.39, 4.75], [7.72, 9.44, 10.93], [11.28, 3.17, 11.58], [3.95, 4.5, 10.35], [11.69, 9.7, 11.92], [7.09, 0.7, 10.23], [1.83, 11.47, 12.04], [9.49, 7.45, 11.55], [8.89, 3.9, 7.42], [4.13, 9.23, 5.32], [4.58, 0.4, 11.91], [8.7, 6.98, 8.81], [9.59, 11.58, 11.34], [10.56, 10.32, 6.42], [10.48, 7.95, 2.19], [2.47, 5.26, 8.03], [9.86, 2.46, 2.42], [6.14, 4.82, 4.53], [6.47, 3.32, 12.04], [3.26, 5.19, 5.0], [11.99, 0.44, 10.1], [6.5, 0.02, 4.75]], "Pb": [[5.31, 10.37, 3.79], [8.62, 2.0, 11.96], [5.35, 5.81, 8.68], [8.73, 7.45, 3.5]]}}, "density": {"method": "The volume that VASP's r²SCAN+rVV10 gave after the learned potential's quench.", "known_error": "It was 4% from the measured density (root mean square) in 45 oxide glasses and dense films.", "g_per_cm3": 7.54}, "thermal_conductivity": {"method": "Calculated by the harmonic theory of Allen and Feldman, in r²SCAN+rVV10 without spin, by our plane-wave PAW DFT code. That relaxed the cell's atoms again at its volume, to 0.003 eV/Å, and found its force constants by perturbation theory, at 500 eV and Γ. They were interpolated to 4×4×4 wavevectors, with the long-ranged forces of the Born charges. A mode's diffusivity sums its couplings to the others by the heat flux, and we gave that sum's delta function a Gaussian's standard deviation of 0.79 meV, which is four spacings of the lower half of the modes. The modes have Bose–Einstein statistics, and the structure is frozen at every temperature. Anharmonicity, the long free paths of sound waves, any electrons' heat and a film's interfaces are left out.", "known_error": "It usually reads low, and it failed its check on films. For about 55 bulk oxide glasses at room temperature, it gave a median 0.8 of the measured value, and 0.65 to 1.1 for eight in ten. About a quarter of those were measured as diffusivities, which we multiplied by our own heat capacities. For 19 oxide and nitride films the median was 0.8 too, but that range was 0.5 to 1.6, and it predicted the changes between one laboratory's films no better than assuming none. In–Zn and In–Ga–Zn oxides read 0.45 to 0.75, and no oxide of Hf or Zr could be checked. Other temperatures are nearly unchecked, and the cold values can be much lower still, as Si₃N₄'s was at 100 K.", "at_300_k_w_per_m_k": 0.401, "along_x_y_and_z_at_300_k_w_per_m_k": [0.401, 0.38, 0.423], "by_temperature_w_per_m_k": {"100 K": 0.235, "150 K": 0.301, "200 K": 0.348, "250 K": 0.38, "300 K": 0.401, "400 K": 0.427, "500 K": 0.441, "600 K": 0.449}}, "dielectric_response": {"method": "Perturbation theory in r²SCAN+rVV10 by our DFT code, on a shifted 2×2×2 mesh, with the ions' part from the harmonic modes at Γ. One soft mode can dominate that part in a cell.", "known_error": "These weren't themselves checked against measurements. In 356 oxide cells both constants were a median 2% above those of a method in VASP, whose static constant erred by about 25% against measured oxides. That one was 1.6 to 1.8 times too high for five of nine films with much La or Zr, and only 0.4 to 0.6 of the four highest measured constants, those of Nb₂O₅, SrTa₂O₆, LaLuO₃ and a bismuth borate.", "electronic_dielectric_constant": 4.64, "static_dielectric_constant": 24.9, "mean_born_charges_e": {"Bi": 3.71, "Ga": 2.88, "O": -2.37, "Pb": 2.89}}, "run_times": ["r²SCAN+rVV10 relaxation, perturbation theory with a field and Allen–Feldman sums in our DFT code (98 atoms): 877 s on 16 vCPUs (AMD EPYC)."]}